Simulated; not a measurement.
{"series": "Capture at the levels of H_i–O_i in α-Al₂O₃", "what_changes": "the charge", "about": "These values are gathered from the members' own records, and the series may have further members that aren't given here. A pair of members is compared in the methods that have both. The methods disagree on it if two put it in opposite orders, each by more than any stated margin, and it's otherwise too close to tell if one is within that margin. Signs are counted likewise. A percentage is null where the mean size is within the margin. Agreement between methods doesn't show that they're right.", "quantities": [{"quantity": "the level above the valence band, in eV", "methods_and_checks": ["DFT, in supercells of 120 to 224 sites, with the screened hybrid HSE06, r²SCAN with 1/ε∞ of exact exchange (DD-r²SCAN), the middle-range hybrid HISS and plain r²SCAN. Each has its own band edges and its own curves, along the line between the two charges' minima. A small v is a vacancy. HSE06's levels passed their lab check, missing 55 measured ones, mostly in Si, Ge and GaN, by 0.13 eV on average (10% of the gap), while HISS's and r²SCAN's failed it. HSE06's differences within a host missed by 0.14 eV, nearly their own mean size, its only three in oxides were about 0.4 eV too shallow, and no gate oxide or silicon nitride was checked."], "members": [{"member": "(+3/+2)", "note": "Its own record has further notes. It's outside the gap in r²SCAN. The search for starts, in HSE06 or r²SCAN, met a state well under its own lowest H_i–O_i(+3), at this charge or another, in which the host had rearranged further or another defect had formed. That state wasn't taken as a start.", "HSE06": 0.07, "DD-r²SCAN": 0.94, "HISS": 0.66, "r²SCAN": -0.97}, {"member": "(+1/0)", "note": "0 is never the stable charge. Its own record has further notes.", "HSE06": 3.7, "DD-r²SCAN": 4.66, "HISS": 4.38, "r²SCAN": 2.71}, {"member": "(0/-1)", "note": "0 is never the stable charge. Its own record has further notes.", "HSE06": 3.37, "DD-r²SCAN": 4.45, "HISS": 3.9, "r²SCAN": 2.67}, {"member": "(-2/-3)", "note": "-2 is never the stable charge. Its own record has further notes.", "HSE06": 5.22, "DD-r²SCAN": 6.36, "HISS": 5.87, "r²SCAN": 4.48}], "agreement": {"margin": 0.03, "all methods": {"on_each_pair's_order": {"agree": 6, "disagree": 0}}, "DD-r²SCAN against HSE06": {"on_each_member's_sign": {"agree": 4, "disagree": 0}, "on_each_pair's_order": {"agree": 6, "disagree": 0}, "mean_difference": 1.01, "mean_absolute_difference_as_percent_of_the_mean_size": 32.8, "mean_absolute_difference_in_changes_between_members_as_percent_of_their_mean_size": 5.9}, "HISS against HSE06": {"on_each_member's_sign": {"agree": 4, "disagree": 0}, "on_each_pair's_order": {"agree": 6, "disagree": 0}, "mean_difference": 0.613, "mean_absolute_difference_as_percent_of_the_mean_size": 19.8, "mean_absolute_difference_in_changes_between_members_as_percent_of_their_mean_size": 3.2}, "r²SCAN against HSE06": {"on_each_pair's_order": {"agree": 6, "disagree": 0}, "mean_difference": -0.867, "mean_absolute_difference_as_percent_of_the_mean_size": 28.1, "mean_absolute_difference_in_changes_between_members_as_percent_of_their_mean_size": 8.0}}}, {"quantity": "the mean of the two charges' relaxation energies, in eV", "methods_and_checks": ["DFT, in supercells of 120 to 224 sites, with the screened hybrid HSE06, r²SCAN with 1/ε∞ of exact exchange (DD-r²SCAN), the middle-range hybrid HISS and plain r²SCAN. Each has its own band edges and its own curves, along the line between the two charges' minima. A small v is a vacancy. These missed their lab check: 20 in HSE06, mostly in GaN, were too large by 0.17 eV on average (53% of their mean), as an offset and not a factor, though changes within a host were good to 28%."], "members": [{"member": "(+3/+2)", "note": "Its own record has further notes. HSE06's rests on an extended curve.", "HSE06": 3.35, "DD-r²SCAN": 3.82, "HISS": 3.99}, {"member": "(+1/0)", "note": "0 is never the stable charge. Its own record has further notes. HSE06's and r²SCAN's rest on an extended curve.", "HSE06": 3.85, "DD-r²SCAN": 4.29, "HISS": 4.43, "r²SCAN": 3.36}, {"member": "(0/-1)", "note": "0 is never the stable charge. Its own record has further notes.", "HSE06": 2.67, "DD-r²SCAN": 2.93, "HISS": 2.91, "r²SCAN": 2.47}, {"member": "(-2/-3)", "note": "-2 is never the stable charge. Its own record has further notes.", "HSE06": 2.4, "DD-r²SCAN": 2.63, "HISS": 2.65, "r²SCAN": 2.32}], "agreement": {"margin": 0.03, "all methods": {"on_each_member's_sign": {"agree": 4, "disagree": 0}, "on_each_pair's_order": {"agree": 6, "disagree": 0}}, "DD-r²SCAN against HSE06": {"on_each_member's_sign": {"agree": 4, "disagree": 0}, "on_each_pair's_order": {"agree": 6, "disagree": 0}, "mean_difference": 0.35, "mean_absolute_difference_as_percent_of_the_mean_size": 11.4, "mean_absolute_difference_in_changes_between_members_as_percent_of_their_mean_size": 17.9}, "HISS against HSE06": {"on_each_member's_sign": {"agree": 4, "disagree": 0}, "on_each_pair's_order": {"agree": 6, "disagree": 0}, "mean_difference": 0.427, "mean_absolute_difference_as_percent_of_the_mean_size": 13.9, "mean_absolute_difference_in_changes_between_members_as_percent_of_their_mean_size": 30.4}, "r²SCAN against HSE06": {"on_each_member's_sign": {"disagree": 0}, "on_each_pair's_order": {"disagree": 0}, "mean_difference": -0.257, "mean_absolute_difference_as_percent_of_the_mean_size": 8.6, "mean_absolute_difference_in_changes_between_members_as_percent_of_their_mean_size": 28.3}}}, {"quantity": "the classical barrier to capturing an electron, in eV, where the level is in the gap and the curves give one under 2.5", "methods_and_checks": ["DFT, in supercells of 120 to 224 sites, with the screened hybrid HSE06, r²SCAN with 1/ε∞ of exact exchange (DD-r²SCAN), the middle-range hybrid HISS and plain r²SCAN. Each has its own band edges and its own curves, along the line between the two charges' minima. A small v is a vacancy. These missed their lab check: half of 16 in HSE06 were 0.12 to 2.3 eV where the measured activation energy is under 0.09, so a high one doesn't show that the real capture is slow."], "members": [{"member": "(+3/+2)", "note": "Its own record has further notes. HSE06's is 0.7 to 1.5, by where the extension begins."}, {"member": "(+1/0)", "note": "0 is never the stable charge. Its own record has further notes. HSE06's, DD-r²SCAN's and r²SCAN's rest on an extended curve.", "HSE06": 0.01, "DD-r²SCAN": 0.0, "HISS": 0.01, "r²SCAN": 0.0}, {"member": "(0/-1)", "note": "0 is never the stable charge. Its own record has further notes. HSE06's is not found, as the level stops moving."}, {"member": "(-2/-3)", "note": "-2 is never the stable charge. Its own record has further notes.", "HSE06": 0.03, "r²SCAN": 0.01}]}, {"quantity": "the classical barrier to capturing a hole, in eV, where the level is in the gap and the curves give one under 2.5", "methods_and_checks": ["DFT, in supercells of 120 to 224 sites, with the screened hybrid HSE06, r²SCAN with 1/ε∞ of exact exchange (DD-r²SCAN), the middle-range hybrid HISS and plain r²SCAN. Each has its own band edges and its own curves, along the line between the two charges' minima. A small v is a vacancy. These missed their lab check: half of 16 in HSE06 were 0.12 to 2.3 eV where the measured activation energy is under 0.09, so a high one doesn't show that the real capture is slow."], "members": [{"member": "(+3/+2)", "note": "Its own record has further notes."}, {"member": "(+1/0)", "note": "0 is never the stable charge. Its own record has further notes.", "r²SCAN": 0.02}, {"member": "(0/-1)", "note": "0 is never the stable charge. Its own record has further notes. HSE06's is 0.1 to 0.2, by where the extension begins. r²SCAN's rests on an extended curve. In HSE06 the range of the hole's barrier includes an extension from a point at which two orbitals seem to mix, which tends to be too high.", "r²SCAN": 0.02}, {"member": "(-2/-3)", "note": "-2 is never the stable charge. Its own record has further notes. HSE06's, DD-r²SCAN's and HISS's rest on an extended curve."}]}]}